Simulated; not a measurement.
{"title": "The residual resistivity of VSi2 (C40) with V on sites of Si, 12.2 for each 100 of all its sites, which is 18% of its Si sites", "composition, at.%": {"V": 45.5, "Si": 54.5}, "the perfect crystal": "VSi2 (C40), P6_222 (180)", "series": ["The residual resistivity of VSi2 (C40) with V on sites of Si", "The residual resistivity of VSi2 (C40) with defects, about 12 for each 100 of all the crystal's sites", "The residual resistivity of silicides with the other element on sites of Si, about 12 for each 100 of all the crystal's sites"], "method": "The Kubo–Greenwood formula, summed by our own script on the levels and velocities of plane-wave PAW DFT in VASP 6.6.1, in r²SCAN, PBEsol and LDA, all on structures that PBEsol relaxed at 400 eV on 2×2×2 k-points. Each method has one self-consistent run on each cell, on 8 other inequivalent k-points, at 400 eV, with a Gaussian smearing of 0.1 eV and the PBE PAW datasets Si and V_pv. These cells have no spin, since PBEsol, begun with parallel moments, had kept none over 0.15 μB by the end of its relaxation, though its iterations can lose weak ones. A periodic cell conducts perfectly by itself, so each one's conductivity, as a mean over directions, was summed with an added scattering rate η of 0.1 to 0.5 eV (a Lorentzian's half width), and fitted to 1/(ρ + aη) + cη. The result is the cells' mean ρ, and the extrapolation is our own. The atoms are at rest, so it leaves out phonons, as well as grain boundaries, surfaces, spin–orbit coupling and localisation beyond the cell.", "structures found by": "Three supercells of different shapes each had 63 V and 126 Si sites. In each, 23 random Si atoms were replaced by V. Each cell was shaken and relaxed on the learned potential PET-MAD, and PBEsol then relaxed its atoms and its cell. The disorder is frozen in, and wasn't annealed. We didn't calculate whether the crystal would hold so much, or would hold it in this form, so a real film may instead have other defects, clusters or a second phase.", "our tests": "We compared about 680 of our results with about 3 defects for each 100 sites, in PBEsol, with the dilute limit by another method and program, which they needn't match exactly. In hosts with ample carriers, about 530 defects with no spin gave a median of 0.99 times that limit, with four fifths between 0.78 and 1.22 times, and all between 0.3 and 2.5. Another 70 weak scatterers, whose limit is under 5 µΩ·cm, gave 0.8 to 2.3 times, and 34 that were run with spin 0.2 to 1.9. In semimetals and other hosts with few carriers, 46 gave 0.1 to 3.3 times. That leaves out the cases that we call unresolved and ten whose guests lay in another place, and no larger amount was compared. The functionals share these errors, so their spread is no bound on them.", "lab check": "This method narrowly passed its lab check on crystals. r²SCAN (or PBEsol, for three with moments) was off by a factor of 1.32 on average, where our limit for passing is 1.35, against the measured residual resistivities of 21 crystals with 2 to 26% of vacancies or solutes. It gave 0.6 to 1.3 times the measured value, but 3.5 times for one nitride whose perfect crystal is unstable. It put in the right order all ten pairs that differ only in amount, and whose measured values differ by over 20%. None had interstitials or exchanged atoms, and none was of NiAl, TiN, Ru, Mo, Rh or Ir.", "doubts": ["Some of these results are doubtful; see the notes after them."], "results": {"r²SCAN": {"the residual resistivity, in µΩ·cm": 209, "the same from each cell alone, µΩ·cm": [214, 210, 202], "the same from η of 0.2 to 0.6 eV, µΩ·cm": 210, "the same for the perfect crystal, which should give zero, µΩ·cm": 17.2, "states at the Fermi level, per eV and atom": 0.53, "the perfect crystal's states there": 0.66}, "PBEsol": {"the residual resistivity, in µΩ·cm": 201, "the same from each cell alone, µΩ·cm": [207, 201, 196], "the same from η of 0.2 to 0.6 eV, µΩ·cm": 203, "the same for the perfect crystal, which should give zero, µΩ·cm": 18.7, "states at the Fermi level, per eV and atom": 0.59, "the perfect crystal's states there": 0.72}, "LDA": {"the residual resistivity, in µΩ·cm": 200, "the same from each cell alone, µΩ·cm": [206, 200, 195], "the same from η of 0.2 to 0.6 eV, µΩ·cm": 202, "the same for the perfect crystal, which should give zero, µΩ·cm": 18.9, "states at the Fermi level, per eV and atom": 0.6, "the perfect crystal's states there": 0.72}}, "the methods' range, as % of their mean": 4, "the resistivity over the number of defects for each 100 of all the sites, µΩ·cm": {"r²SCAN": 17, "PBEsol": 17, "LDA": 16}, "each element's rough share of the states at the Fermi level within the atoms' spheres, in r²SCAN, %": {"V": 94, "Si": 6}, "the relaxed cells, in PBEsol": {"density, g/cm³": 5.06, "the perfect crystal's density, g/cm³": 4.76, "swelling over the perfect crystal with as many sites, % by volume (unsure by 0.5 points or more)": 1.4, "the largest principal strain of any cell against the perfect crystal, at equal volumes, % (unsure by up to 2 points)": 1.4, "rms move of the atoms from their sites, Å": 0.09, "shortest and typical distance from an atom of the first element to the nearest of the second, Å": {"V–V": [2.44, 2.53], "V–Si": [2.44, 2.49], "Si–Si": [2.44, 2.49]}}, "the first cell": {"vectors, Å": [[-11.294, 3.907, -0.014], [2.249, 3.924, -12.873], [-6.785, -11.722, -6.428]], "atoms, Å": [["Si", -12.43, -0.67, -13.94], ["Si", -12.48, -4.68, -5.3], ["Si", -6.8, -5.26, -9.67], ["Si", -10.2, -4.57, -7.52], ["Si", -7.89, -4.55, -11.8], ["Si", -9.11, -6.61, -9.73], ["Si", -5.64, -7.2, -7.48], ["Si", -4.52, -1.27, -16.1], ["Si", -7.88, -0.65, -13.93], ["Si", -7.88, -4.56, -5.36], ["Si", -6.78, -2.56, -16.09], ["Si", -3.4, -3.25, -13.93], ["Si", -7.95, -7.19, -5.35], ["Si", -9.04, -1.25, -9.62], ["Si", -10.12, -0.55, -11.73], ["Si", -11.33, -2.59, -9.59], ["Si", -7.87, -3.3, -7.5], ["Si", -10.16, -3.25, -11.76], ["Si", -9.01, -1.25, -3.26], ["Si", -10.21, 3.3, -13.97], ["Si", -10.19, -0.65, -5.37], ["Si", -11.28, -2.64, -3.2], ["Si", -5.57, 0.63, -13.95], ["Si", -10.22, -3.33, -5.33], ["Si", -13.59, -1.28, -9.62], ["Si", -5.65, -4.61, -7.52], ["Si", -3.38, -4.55, -11.76], ["Si", -12.41, -3.3, -7.44], ["Si", -14.65, -3.24, -11.84], ["Si", -13.56, -1.25, -3.22], ["Si", -3.35, -4.55, -5.37], ["Si", -2.31, -2.58, -16.08], ["Si", -10.12, 0.66, -13.95], ["Si", -14.74, -3.28, -5.37], ["Si", -7.9, -0.64, -7.53], ["Si", -5.61, -0.63, -11.83], ["Si", -6.77, -2.62, -9.63], ["Si", -3.34, -3.28, -7.49], ["Si", -5.68, -3.22, -11.81], ["Si", -4.49, -1.26, -3.21], ["Si", -5.69, 3.28, -13.96], ["Si", -5.64, -0.64, -5.33], ["Si", -6.75, -2.64, -3.22], ["Si", -1.15, 0.68, -13.95], ["Si", -5.67, -3.28, -5.38], ["Si", -6.8, 2.61, -9.71], ["Si", -10.1, 3.24, -7.52], ["Si", -7.91, 3.25, -11.84], ["Si", -5.66, 0.6, -7.52], ["Si", -7.9, 0.68, -11.85], ["Si", -6.83, 2.61, -3.22], ["Si", -9.04, 1.34, -3.23], ["Si", -5.6, 0.62, -1.08], ["Si", -11.29, 2.63, -9.68], ["Si", -3.4, -0.66, -7.49], ["Si", -1.15, -0.63, -11.81], ["Si", -2.27, -2.6, -9.62], ["Si", -10.13, 0.65, -7.51], ["Si", -12.47, 0.66, -11.81], ["Si", -11.29, 2.62, -3.22], ["Si", -1.07, -0.64, -5.36], ["Si", -2.27, -2.59, -3.23], ["Si", -7.91, 4.58, -14.0], ["Si", -12.44, 0.63, -5.37], ["Si", -2.28, 2.66, -9.65], ["Si", -3.36, 3.27, -11.84], ["Si", -4.57, 1.32, -9.68], ["Si", -1.11, 0.61, -7.51], ["Si", -3.42, 0.62, -11.77], ["Si", -12.46, -8.46, -7.49], ["Si", -4.46, 1.34, -3.19], ["Si", -1.15, 0.66, -1.07], ["Si", -3.4, 0.69, -5.36], ["Si", -11.32, -4.99, -16.21], ["Si", -14.78, -4.5, -14.02], ["Si", -12.51, -4.48, -18.33], ["Si", -6.79, 5.19, -9.69], ["Si", -10.32, -7.12, -13.94], ["Si", -5.7, 4.56, -11.83], ["Si", -14.7, -4.55, -7.54], ["Si", -12.45, -4.53, -11.87], ["Si", -13.56, -6.45, -9.81], ["Si", -10.19, -7.19, -7.55], ["Si", -8.03, -8.42, -13.93], ["Si", 1.09, 3.27, -11.83], ["Si", -0.01, 1.29, -9.62], ["Si", -7.81, 4.59, -7.54], ["Si", -10.2, 4.59, -11.8], ["Si", -7.95, -8.47, -7.45], ["Si", -5.63, -8.39, -11.71], ["Si", -6.76, -10.42, -9.62], ["Si", -10.15, 4.59, -5.38], ["Si", -13.59, -1.32, -16.06], ["Si", -5.73, -4.49, -13.96], ["Si", -5.63, -8.44, -5.32], ["Si", -4.59, -6.59, -16.08], ["Si", -14.76, -3.26, -18.21], ["Si", -6.82, -5.15, -16.07], ["Si", -10.29, -4.39, -14.02], ["Si", -7.92, -4.52, -18.23], ["Si", -9.1, -6.52, -16.08], ["Si", -5.75, -7.17, -13.93], ["Si", -1.16, 4.57, -11.75], ["V", -14.75, -5.86, -5.36], ["V", -10.14, -1.88, -13.85], ["V", -9.02, -3.86, -16.09], ["V", -9.0, -1.35, -16.09], ["V", -11.31, -2.38, -16.05], ["V", -7.98, -3.19, -13.95], ["V", -12.46, -7.19, -5.32], ["V", -10.14, -5.77, -11.85], ["V", -7.92, -5.87, -7.49], ["V", -6.84, -7.85, -9.58], ["V", -7.8, -7.12, -11.78], ["V", -10.17, -5.89, -5.4], ["V", -5.63, -1.93, -13.96], ["V", -4.53, -3.93, -16.09], ["V", -12.37, -1.89, -11.75], ["V", -10.14, -1.99, -7.47], ["V", -9.03, -3.91, -9.59], ["V", -12.29, -0.74, -7.49], ["V", -12.44, -2.0, -5.28], ["V", -7.89, 1.97, -13.98], ["V", -9.0, -3.88, -3.21], ["V", -5.61, -5.81, -11.85], ["V", -14.67, -1.97, -7.47], ["V", -13.55, -3.88, -9.69], ["V", -4.51, -6.54, -9.63], ["V", -5.65, -5.86, -5.36], ["V", -12.42, 1.95, -13.97], ["V", -11.34, 0.1, -16.09], ["V", -3.29, -0.7, -13.96], ["V", -7.93, -1.94, -11.75], ["V", -5.65, -1.97, -7.47], ["V", -4.53, -3.89, -9.65], ["V", -4.52, -1.34, -9.65], ["V", -7.91, -1.98, -5.39], ["V", -3.36, 1.94, -13.95], ["V", -4.51, -3.9, -3.27], ["V", -10.18, 2.0, -11.87], ["V", -7.86, 1.94, -7.54], ["V", -6.79, -0.01, -9.71], ["V", -9.06, 1.38, -9.71], ["V", -10.15, 1.98, -5.34], ["V", -7.91, 1.91, -1.08], ["V", -6.76, 0.01, -3.17], ["V", -10.12, 3.27, -1.06], ["V", -7.87, 3.31, -5.39], ["V", -7.89, 0.62, -5.35], ["V", -3.4, -1.95, -11.79], ["V", -12.39, 1.93, -7.47], ["V", -11.32, 0.03, -9.67], ["V", -3.4, -1.94, -5.36], ["V", -1.15, -1.96, -1.1], ["V", -11.31, -0.04, -3.24], ["V", -3.32, -0.7, -1.01], ["V", -5.64, 1.98, -11.85], ["V", -3.41, 1.93, -7.56], ["V", -2.25, 0.0, -9.62], ["V", -5.6, 3.18, -7.55], ["V", -5.69, 1.89, -5.33], ["V", -10.18, -9.8, -7.43], ["V", -2.23, -0.01, -3.26], ["V", -8.97, -9.21, -9.67], ["V", -10.19, -8.48, -11.84], ["V", -7.93, 5.87, -11.84], ["V", -12.45, -5.73, -14.05], ["V", -4.55, 3.97, -9.75], ["V", -14.76, -5.81, -11.88], ["V", -12.43, -5.86, -7.54], ["V", -11.37, -7.81, -9.63], ["V", -11.31, -5.2, -9.74], ["V", -12.3, -7.05, -11.92], ["V", -1.17, 1.95, -11.74], ["V", 1.12, 1.99, -7.49], ["V", -9.05, 3.9, -9.69], ["V", -9.07, 6.39, -9.71], ["V", -1.09, 1.96, -5.42], ["V", -16.94, -5.9, -7.42], ["V", -9.05, 3.91, -3.23], ["V", -15.81, -5.32, -9.64], ["V", -14.63, -7.1, -7.6], ["V", -5.7, -5.82, -18.18], ["V", -3.5, -5.79, -13.93], ["V", -13.63, -3.93, -16.14], ["V", -12.62, -3.17, -13.95], ["V", -10.19, -5.86, -18.27], ["V", -8.02, -5.81, -13.97], ["V", -6.82, -7.82, -16.08]]}, "notes_on_the_results": {"doubts": ["The perfect crystal should give zero, but gives 19 µΩ·cm in PBEsol and 19 µΩ·cm in LDA, as the fit can take low transitions between a crystal's own bands for scattering. But these cells' spectrum in PBEsol is flat on average up to 0.3 eV, and each method's value is within 10% of what its lowest 0.05 eV gives with no fit, so the fit probably doesn't err so here.", "The perfect crystal has few or slow carriers, which so few k-points sample poorly, so with few or weak defects the value may be off severalfold."]}, "run_times": ["relaxations with the learned potential PET-MAD, and not DFT, 4 runs (189 atoms): 29 to 47 s each on 4 vCPUs (AMD EPYC, Intel Xeon).", "PBEsol test for moments, in VASP, 4 runs (189 atoms): 1,002 to 2,329 s each on 32 vCPUs (AMD EPYC).", "PBEsol relaxation, in VASP, 4 runs (189 atoms): 495 to 3,196 s each on 32 vCPUs (AMD EPYC, Intel Xeon).", "r²SCAN single point with optical matrix elements, in VASP, 6 runs (189 atoms): 1,369 to 3,657 s each on 32 vCPUs (AMD EPYC, Intel Xeon).", "PBEsol single point with optical matrix elements, in VASP, 6 runs (189 atoms): 1,446 to 2,675 s each on 32 vCPUs (AMD EPYC, Intel Xeon).", "LDA single point with optical matrix elements, in VASP, 6 runs (189 atoms): 812 to 3,356 s each on 32 vCPUs (AMD EPYC, Intel Xeon)."]}